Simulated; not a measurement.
{"formula": "LiNi2Si", "space_group": "Fm-3m", "property": "Bader charges", "method": {"name": "r²SCAN, with Bader's analysis of the density", "program": "our DFT code", "known_error": "In our tests on over 100 crystals, our DFT code's and VASP's mean charges of an element differed by 0.01 e in the median, and by about 0.3 e at most, in perchlorates, where our DFT code's match a calculation with all the electrons."}, "notes": ["A Bader charge is not an oxidation state: in a salt it's usually smaller, and in an alloy it also counts how the atoms share the space.", "Our own script averages the atoms' charges, and gives any maximum of the density on a bond between two like atoms of a non-metal or metalloid to those atoms.", "Electrons between the atoms, as in an electride, count as an atom's unless the density has a maximum there."], "values": {"mean_charges_e": {"Li": 0.83, "Ni": -0.47, "Si": 0.12}, "mean_basin_volumes_Å3": {"Li": 2.6, "Ni": 13.0, "Si": 12.8}}, "structure": {"cell": {"a": 5.486}, "sites": [["Li", "4a", 0, 0, 0], ["Ni", "8c", 0.25, 0.25, 0.25], ["Si", "4b", 0.5, 0.5, 0.5]], "relaxed_in": "r²SCAN", "starting_structure": "a calculated one from the Materials Project"}, "ground_state": {"method": "r²SCAN", "program": "our DFT code", "energy_above_hull_meV_per_atom": 0, "magnetic_order": "none"}, "run_times": {"this_property": ["Our DFT code, r²SCAN single point with Bader charges (4 atoms, 17×17×17 k-mesh): 9 s on 4 vCPUs (AMD EPYC)."]}}